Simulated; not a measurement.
{"formula": "TiO2", "space_group": "Pnma", "property": "band gap", "method": {"name": "HSE06, without phonons or spin–orbit coupling, but for the values that name the coupling", "program": "dft", "known_error": "In our tests on 25 oxides of early transition metals to which it gave 2 to 4 eV, HSE06 missed the measured gap, mostly an edge of absorption, by 0.4 eV on average, and was usually too wide."}, "notes": ["The remaining notes are on the crystal's structure and ground state.", "A crystal with this formula and space group has been made, but this one began from another, predicted structure, and needn't have the same arrangement of atoms."], "values": {"band_gap_eV": 3.8, "gap_type": "direct", "valence_top_at": "Γ", "conduction_bottom_at": "Γ", "least_direct_gap_eV": 3.8, "band_gap_with_spin_orbit_eV": 3.8}, "measured": ["Measured on TiO2 (anatase, I41/amd): band gap 3.2 eV.", "Measured on TiO2 (phase not stated): band gap 3.2 eV (pure).", "Measured on TiO2 (tetragonal): band gap 3.05 eV.", "Measured on TiO2 (anatase, I41/amd): smallest direct gap 3.5 eV."], "structure": {"cell": {"a": 18.728, "b": 2.96, "c": 4.691}, "sites": [["Ti", "4c", 0.0697, 0.25, 0.0536], ["Ti", "4c", 0.3114, 0.25, 0.0521], ["O", "4c", 0.1404, 0.25, 0.3444], ["O", "4c", 0.2378, 0.25, 0.7235], ["O", "4c", 0.3841, 0.25, 0.3354], ["O", "4c", 0.4823, 0.25, 0.7085]], "relaxed_in": "r²SCAN", "starting_structure": "a calculated one from the Materials Project"}, "ground_state": {"method": "r²SCAN", "program": "dft", "energy_above_hull_meV_per_atom": 39, "band_gap_eV": 2.62, "magnetic_order": "none"}, "notes_on_the_results": {"notes": ["Spin–orbit coupling doesn't change the gap in r²SCAN on this structure, and so is taken not to change HSE06's.", "The remaining notes are on the crystal's structure and ground state.", "The crystal lies 39 meV per atom above another structure of this formula, a measured one (COD 7206075) in space group I4_1/amd."]}, "run_times": {"this_property": ["HSE06 single point with band energies (24 atoms, 42 k-points, bands at 9 k-points): 27 s on 16 vCPUs (AMD EPYC).", "r²SCAN+SOC single point with band energies (24 atoms, 32 k-points, with a search for the band edges over many further k-points): 17 s on 16 vCPUs (AMD EPYC).", "Together these used 12 vCPU-minutes.", "Of these, the runs added for a study of the band edges with spin–orbit coupling (methods run: r²SCAN+SOC) used 4.5 vCPU-minutes.", "A calculation may also rest on runs that weren't added for it."]}}